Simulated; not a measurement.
{"formula": "FeSe2", "space_group": "Pnnm", "property": "the elastic constants, and the bulk, shear and Young's moduli", "method": {"name": "small strains, starting from the crystal as relaxed in OFR2", "program": "VASP 6.6.1", "run_in": "OFR2", "as_run": ["VASP strained the relaxed crystal, in OFR2."], "in_general": "The cell is strained slightly along each independent direction, its atoms are relaxed, and the elastic constants are read from the stresses, in the ground state's own method and magnetic order. The moduli are Hill's means for a dense polycrystal at 0 K. They say how a perfect crystal gives at first, and nothing of when it yields or breaks. Our DFT code, VASP or ABINIT gives the forces and stresses, and our own scripts fit the constants to them. Outside our DFT code they also relax the atoms, and they correct VASP's stress for its cutoff."}, "notes": ["VASP strained the relaxed crystal, in OFR2."], "structure": {"cell": {"a": 4.758, "b": 5.723, "c": 3.56}, "sites": [["Fe", "2a", 0, 0, 0], ["Se", "4g", 0.2164, 0.3679, 0]], "relaxed_in": "OFR2", "starting_structure": "a measured one from the Crystallography Open Database"}, "values": {"bulk_modulus_in_GPa": 134, "shear_modulus_in_GPa": 102, "Young's_modulus_in_GPa": 243}, "notes_on_the_results": {"notes": ["Elastic constants in GPa (atoms relaxed under strains of about 1%, x along a and y in the plane of a and b): C₁₁ = 246, C₁₂ = 51.8, C₁₃ = 92.7, C₂₂ = 322, C₂₃ = 46.5, C₃₃ = 255, C₄₄ = 77.0, C₅₅ = 112, C₆₆ = 122.", "A polycrystal, by Hill's mean: bulk modulus 134 GPa, shear modulus 102 GPa, Young's modulus 243 GPa, Poisson's ratio 0.20."]}, "run_times": {"this_calculation": ["The learned potential PET-OMat, finite-difference Hessian to precondition DFT's relaxation, 6 runs (6 atoms): 14 to 16 s each on 4 vCPUs (AMD EPYC), summing to 87 s.", "VASP, OFR2 relaxation in a fixed cell for the elastic constants, 6 runs (6 atoms, 480 k-points): from 2.5 min (2 steps) to 4.6 min (3 steps) on 16 vCPUs, summing to 21 min.", "Together these used 5.6 vCPU-hours."]}}